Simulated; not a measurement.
{"series": "A molecule breaks one of a surface atom's bonds (the proton's relay: none; the surface: β-Si₃N₄(0001) with 6.0 NH₂ and 6.0 NH per nm²; the site: 1; the bond: to *NH (a back bond); the atom's end groups: (CH₃); the atom's bonds to the solid: 3)", "what_changes": "the etchant", "about": "These values are gathered from the members' own records, and the series may have further members that aren't given here. A pair of members is compared in the methods that have both. The methods disagree on it if two put it in opposite orders, each by more than any stated margin, and it's otherwise too close to tell if one is within that margin. Signs are counted likewise. A percentage is null where the mean size is within the margin. Agreement between methods doesn't show that they're right.", "quantities": [{"quantity": "the barrier from the lowest earlier minimum on the surface to the saddle, in eV", "methods_and_checks": ["Plane-wave PAW DFT on slabs in VASP 6.6.1, with no zero-point terms. A learned potential proposed the structures, r²SCAN+rVV10 converged them, and any other method is a single point on those. Where 17 saddles from the same search were set against experiments, mostly for small molecules on silicon and metals, r²SCAN+rVV10's energy from the gas was off by 0.38 eV on average (70% of their mean size), and too low in 16. Against seven measured activation energies of eliminations from silanes, halodisilanes and germanes in the gas, r²SCAN+rVV10 with zero-point terms was off by 0.18 eV on average (8%), and missed our mark on the changes between like reactions (0.28 eV off, or about 100% of their mean size). On those molecules ωB97M-V (7%) and CCSD(T) (5%) met our marks. The highest step of one atom's removal didn't predict the measured activation energies of eight whole etches of Si and SiO₂, and missed our mark. Three of those, all by halogens or their atoms, had a stage for which no path to a stable product was found, and the other five were off by 0.8 eV on average (about 80%). These checks, and any counts of repeated searches, are from calculations in our DFT code, another code. The quickest 26 of 28 steps that were searched afresh in both codes had the same sort of outcome, though in one a search found only a part of the path. Their r²SCAN+rVV10 barriers and other energies differed by a mean 0.018 eV (under 2%), and by at most 0.05 eV but for two reaction energies (0.13 and 0.28 eV), whose searches probably found different products. The other 2 weren't compared. RPBE has no dispersion term, so can put a state that dispersion binds, as it does a large adsorbed molecule, far too high. The methods' agreement is therefore also counted without it. A value “on a cluster” is a hybrid's on the slab, corrected to the named method on a cluster that is cut from it, and so isn't independent of that hybrid's."], "members": [{"member": "HF", "note": "Its own record lists a doubt. The bond may stay as a dative one, so this is an addition across it.", "r²SCAN+rVV10": 1.39, "CCSD(T) on a cluster": 1.6, "HSE06-D3(BJ)": 1.53, "rev-vdW-DF2": 1.38, "RPBE": 1.71, "ωB97M-V on a cluster": 1.49}, {"member": "H₂O", "note": "Its own record lists a doubt. The bond may stay as a dative one, so this is an addition across it.", "r²SCAN+rVV10": 2.15, "CCSD(T) on a cluster": 2.31, "HSE06-D3(BJ)": 2.2, "rev-vdW-DF2": 2.05, "RPBE": 2.41, "ωB97M-V on a cluster": 2.25}], "agreement": {"margin": 0.03, "all methods but CCSD(T) on a cluster and RPBE and ωB97M-V on a cluster": {"on_each_member's_sign": {"agree": 2, "disagree": 0}, "on_each_pair's_order": {"agree": 1, "disagree": 0}}, "all methods": {"on_each_member's_sign": {"agree": 2, "disagree": 0}, "on_each_pair's_order": {"agree": 1, "disagree": 0}}, "HSE06-D3(BJ) against r²SCAN+rVV10": {"on_each_member's_sign": {"agree": 2, "disagree": 0}, "on_each_pair's_order": {"agree": 1, "disagree": 0}, "mean_difference": 0.095, "mean_absolute_difference_as_percent_of_the_mean_size": 5.4, "mean_absolute_difference_in_changes_between_members_as_percent_of_their_mean_size": 11.8}, "rev-vdW-DF2 against r²SCAN+rVV10": {"on_each_member's_sign": {"agree": 2, "disagree": 0}, "on_each_pair's_order": {"agree": 1, "disagree": 0}, "mean_difference": -0.055, "mean_absolute_difference_as_percent_of_the_mean_size": 3.1, "mean_absolute_difference_in_changes_between_members_as_percent_of_their_mean_size": 11.8}, "CCSD(T) on a cluster against r²SCAN+rVV10": {"on_each_member's_sign": {"agree": 2, "disagree": 0}, "on_each_pair's_order": {"agree": 1, "disagree": 0}, "mean_difference": 0.185, "mean_absolute_difference_as_percent_of_the_mean_size": 10.5, "mean_absolute_difference_in_changes_between_members_as_percent_of_their_mean_size": 6.6}, "RPBE against r²SCAN+rVV10": {"on_each_member's_sign": {"agree": 2, "disagree": 0}, "on_each_pair's_order": {"agree": 1, "disagree": 0}, "mean_difference": 0.29, "mean_absolute_difference_as_percent_of_the_mean_size": 16.4, "mean_absolute_difference_in_changes_between_members_as_percent_of_their_mean_size": 7.9}, "ωB97M-V on a cluster against r²SCAN+rVV10": {"on_each_member's_sign": {"agree": 2, "disagree": 0}, "on_each_pair's_order": {"agree": 1, "disagree": 0}, "mean_difference": 0.1, "mean_absolute_difference_as_percent_of_the_mean_size": 5.6, "mean_absolute_difference_in_changes_between_members_as_percent_of_their_mean_size": 0.0}}}, {"quantity": "the largest rise on the whole way from the reactants to the products, any desorption included, in eV", "methods_and_checks": ["Plane-wave PAW DFT on slabs in VASP 6.6.1, with no zero-point terms. A learned potential proposed the structures, r²SCAN+rVV10 converged them, and any other method is a single point on those. Where 17 saddles from the same search were set against experiments, mostly for small molecules on silicon and metals, r²SCAN+rVV10's energy from the gas was off by 0.38 eV on average (70% of their mean size), and too low in 16. Against seven measured activation energies of eliminations from silanes, halodisilanes and germanes in the gas, r²SCAN+rVV10 with zero-point terms was off by 0.18 eV on average (8%), and missed our mark on the changes between like reactions (0.28 eV off, or about 100% of their mean size). On those molecules ωB97M-V (7%) and CCSD(T) (5%) met our marks. The highest step of one atom's removal didn't predict the measured activation energies of eight whole etches of Si and SiO₂, and missed our mark. Three of those, all by halogens or their atoms, had a stage for which no path to a stable product was found, and the other five were off by 0.8 eV on average (about 80%). These checks, and any counts of repeated searches, are from calculations in our DFT code, another code. The quickest 26 of 28 steps that were searched afresh in both codes had the same sort of outcome, though in one a search found only a part of the path. Their r²SCAN+rVV10 barriers and other energies differed by a mean 0.018 eV (under 2%), and by at most 0.05 eV but for two reaction energies (0.13 and 0.28 eV), whose searches probably found different products. The other 2 weren't compared. RPBE has no dispersion term, so can put a state that dispersion binds, as it does a large adsorbed molecule, far too high. The methods' agreement is therefore also counted without it. A value “on a cluster” is a hybrid's on the slab, corrected to the named method on a cluster that is cut from it, and so isn't independent of that hybrid's."], "members": [{"member": "HF", "note": "Its own record lists a doubt. The bond may stay as a dative one, so this is an addition across it.", "r²SCAN+rVV10": 1.39, "CCSD(T) on a cluster": 1.6, "HSE06-D3(BJ)": 1.53, "rev-vdW-DF2": 1.38, "RPBE": 1.71, "ωB97M-V on a cluster": 1.49}, {"member": "H₂O", "note": "Its own record lists a doubt. The bond may stay as a dative one, so this is an addition across it.", "r²SCAN+rVV10": 2.15, "CCSD(T) on a cluster": 2.31, "HSE06-D3(BJ)": 2.2, "rev-vdW-DF2": 2.05, "RPBE": 2.41, "ωB97M-V on a cluster": 2.25}], "agreement": {"margin": 0.03, "all methods but CCSD(T) on a cluster and RPBE and ωB97M-V on a cluster": {"on_each_member's_sign": {"agree": 2, "disagree": 0}, "on_each_pair's_order": {"agree": 1, "disagree": 0}}, "all methods": {"on_each_member's_sign": {"agree": 2, "disagree": 0}, "on_each_pair's_order": {"agree": 1, "disagree": 0}}, "HSE06-D3(BJ) against r²SCAN+rVV10": {"on_each_member's_sign": {"agree": 2, "disagree": 0}, "on_each_pair's_order": {"agree": 1, "disagree": 0}, "mean_difference": 0.095, "mean_absolute_difference_as_percent_of_the_mean_size": 5.4, "mean_absolute_difference_in_changes_between_members_as_percent_of_their_mean_size": 11.8}, "rev-vdW-DF2 against r²SCAN+rVV10": {"on_each_member's_sign": {"agree": 2, "disagree": 0}, "on_each_pair's_order": {"agree": 1, "disagree": 0}, "mean_difference": -0.055, "mean_absolute_difference_as_percent_of_the_mean_size": 3.1, "mean_absolute_difference_in_changes_between_members_as_percent_of_their_mean_size": 11.8}, "CCSD(T) on a cluster against r²SCAN+rVV10": {"on_each_member's_sign": {"agree": 2, "disagree": 0}, "on_each_pair's_order": {"agree": 1, "disagree": 0}, "mean_difference": 0.185, "mean_absolute_difference_as_percent_of_the_mean_size": 10.5, "mean_absolute_difference_in_changes_between_members_as_percent_of_their_mean_size": 6.6}, "RPBE against r²SCAN+rVV10": {"on_each_member's_sign": {"agree": 2, "disagree": 0}, "on_each_pair's_order": {"agree": 1, "disagree": 0}, "mean_difference": 0.29, "mean_absolute_difference_as_percent_of_the_mean_size": 16.4, "mean_absolute_difference_in_changes_between_members_as_percent_of_their_mean_size": 7.9}, "ωB97M-V on a cluster against r²SCAN+rVV10": {"on_each_member's_sign": {"agree": 2, "disagree": 0}, "on_each_pair's_order": {"agree": 1, "disagree": 0}, "mean_difference": 0.1, "mean_absolute_difference_as_percent_of_the_mean_size": 5.6, "mean_absolute_difference_in_changes_between_members_as_percent_of_their_mean_size": 0.0}}}, {"quantity": "the saddle's energy from the gas, in eV", "methods_and_checks": ["Plane-wave PAW DFT on slabs in VASP 6.6.1, with no zero-point terms. A learned potential proposed the structures, r²SCAN+rVV10 converged them, and any other method is a single point on those. Where 17 saddles from the same search were set against experiments, mostly for small molecules on silicon and metals, r²SCAN+rVV10's energy from the gas was off by 0.38 eV on average (70% of their mean size), and too low in 16. Against seven measured activation energies of eliminations from silanes, halodisilanes and germanes in the gas, r²SCAN+rVV10 with zero-point terms was off by 0.18 eV on average (8%), and missed our mark on the changes between like reactions (0.28 eV off, or about 100% of their mean size). On those molecules ωB97M-V (7%) and CCSD(T) (5%) met our marks. The highest step of one atom's removal didn't predict the measured activation energies of eight whole etches of Si and SiO₂, and missed our mark. Three of those, all by halogens or their atoms, had a stage for which no path to a stable product was found, and the other five were off by 0.8 eV on average (about 80%). These checks, and any counts of repeated searches, are from calculations in our DFT code, another code. The quickest 26 of 28 steps that were searched afresh in both codes had the same sort of outcome, though in one a search found only a part of the path. Their r²SCAN+rVV10 barriers and other energies differed by a mean 0.018 eV (under 2%), and by at most 0.05 eV but for two reaction energies (0.13 and 0.28 eV), whose searches probably found different products. The other 2 weren't compared. RPBE has no dispersion term, so can put a state that dispersion binds, as it does a large adsorbed molecule, far too high. The methods' agreement is therefore also counted without it. A value “on a cluster” is a hybrid's on the slab, corrected to the named method on a cluster that is cut from it, and so isn't independent of that hybrid's."], "members": [{"member": "HF", "note": "Its own record lists a doubt. The bond may stay as a dative one, so this is an addition across it.", "r²SCAN+rVV10": 0.61, "CCSD(T) on a cluster": 0.89, "HSE06-D3(BJ)": 0.81, "rev-vdW-DF2": 0.65, "RPBE": 1.27, "ωB97M-V on a cluster": 0.76}, {"member": "H₂O", "note": "Its own record lists a doubt. The bond may stay as a dative one, so this is an addition across it.", "r²SCAN+rVV10": 1.58, "CCSD(T) on a cluster": 1.83, "HSE06-D3(BJ)": 1.71, "rev-vdW-DF2": 1.59, "RPBE": 2.34, "ωB97M-V on a cluster": 1.77}], "agreement": {"margin": 0.03, "all methods but CCSD(T) on a cluster and RPBE and ωB97M-V on a cluster": {"on_each_member's_sign": {"agree": 2, "disagree": 0}, "on_each_pair's_order": {"agree": 1, "disagree": 0}}, "all methods": {"on_each_member's_sign": {"agree": 2, "disagree": 0}, "on_each_pair's_order": {"agree": 1, "disagree": 0}}, "HSE06-D3(BJ) against r²SCAN+rVV10": {"on_each_member's_sign": {"agree": 2, "disagree": 0}, "on_each_pair's_order": {"agree": 1, "disagree": 0}, "mean_difference": 0.165, "mean_absolute_difference_as_percent_of_the_mean_size": 15.1, "mean_absolute_difference_in_changes_between_members_as_percent_of_their_mean_size": 7.2}, "rev-vdW-DF2 against r²SCAN+rVV10": {"on_each_member's_sign": {"agree": 2, "disagree": 0}, "on_each_pair's_order": {"agree": 1, "disagree": 0}, "mean_difference": 0.025, "mean_absolute_difference_as_percent_of_the_mean_size": 2.3, "mean_absolute_difference_in_changes_between_members_as_percent_of_their_mean_size": 3.1}, "CCSD(T) on a cluster against r²SCAN+rVV10": {"on_each_member's_sign": {"agree": 2, "disagree": 0}, "on_each_pair's_order": {"agree": 1, "disagree": 0}, "mean_difference": 0.265, "mean_absolute_difference_as_percent_of_the_mean_size": 24.2, "mean_absolute_difference_in_changes_between_members_as_percent_of_their_mean_size": 3.1}, "RPBE against r²SCAN+rVV10": {"on_each_member's_sign": {"agree": 2, "disagree": 0}, "on_each_pair's_order": {"agree": 1, "disagree": 0}, "mean_difference": 0.71, "mean_absolute_difference_as_percent_of_the_mean_size": 64.8, "mean_absolute_difference_in_changes_between_members_as_percent_of_their_mean_size": 10.3}, "ωB97M-V on a cluster against r²SCAN+rVV10": {"on_each_member's_sign": {"agree": 2, "disagree": 0}, "on_each_pair's_order": {"agree": 1, "disagree": 0}, "mean_difference": 0.17, "mean_absolute_difference_as_percent_of_the_mean_size": 15.5, "mean_absolute_difference_in_changes_between_members_as_percent_of_their_mean_size": 4.1}}}, {"quantity": "the adsorption energy, in eV", "methods_and_checks": ["Plane-wave PAW DFT on slabs in VASP 6.6.1, with no zero-point terms. A learned potential proposed the structures, r²SCAN+rVV10 converged them, and any other method is a single point on those. Where 17 saddles from the same search were set against experiments, mostly for small molecules on silicon and metals, r²SCAN+rVV10's energy from the gas was off by 0.38 eV on average (70% of their mean size), and too low in 16. Against seven measured activation energies of eliminations from silanes, halodisilanes and germanes in the gas, r²SCAN+rVV10 with zero-point terms was off by 0.18 eV on average (8%), and missed our mark on the changes between like reactions (0.28 eV off, or about 100% of their mean size). On those molecules ωB97M-V (7%) and CCSD(T) (5%) met our marks. The highest step of one atom's removal didn't predict the measured activation energies of eight whole etches of Si and SiO₂, and missed our mark. Three of those, all by halogens or their atoms, had a stage for which no path to a stable product was found, and the other five were off by 0.8 eV on average (about 80%). These checks, and any counts of repeated searches, are from calculations in our DFT code, another code. The quickest 26 of 28 steps that were searched afresh in both codes had the same sort of outcome, though in one a search found only a part of the path. Their r²SCAN+rVV10 barriers and other energies differed by a mean 0.018 eV (under 2%), and by at most 0.05 eV but for two reaction energies (0.13 and 0.28 eV), whose searches probably found different products. The other 2 weren't compared. RPBE has no dispersion term, so can put a state that dispersion binds, as it does a large adsorbed molecule, far too high. The methods' agreement is therefore also counted without it. A value “on a cluster” is a hybrid's on the slab, corrected to the named method on a cluster that is cut from it, and so isn't independent of that hybrid's."], "members": [{"member": "HF", "note": "Its own record lists a doubt. The bond may stay as a dative one, so this is an addition across it.", "r²SCAN+rVV10": -0.79, "CCSD(T) on a cluster": -0.71, "HSE06-D3(BJ)": -0.72, "rev-vdW-DF2": -0.73, "RPBE": -0.44, "ωB97M-V on a cluster": -0.73}, {"member": "H₂O", "note": "Its own record lists a doubt. The bond may stay as a dative one, so this is an addition across it.", "r²SCAN+rVV10": -0.56, "CCSD(T) on a cluster": -0.48, "HSE06-D3(BJ)": -0.49, "rev-vdW-DF2": -0.47, "RPBE": -0.07, "ωB97M-V on a cluster": -0.48}], "agreement": {"margin": 0.03, "all methods but CCSD(T) on a cluster and RPBE and ωB97M-V on a cluster": {"on_each_member's_sign": {"agree": 2, "disagree": 0}, "on_each_pair's_order": {"agree": 1, "disagree": 0}}, "all methods": {"on_each_member's_sign": {"agree": 2, "disagree": 0}, "on_each_pair's_order": {"agree": 1, "disagree": 0}}, "HSE06-D3(BJ) against r²SCAN+rVV10": {"on_each_member's_sign": {"agree": 2, "disagree": 0}, "on_each_pair's_order": {"agree": 1, "disagree": 0}, "mean_difference": 0.07, "mean_absolute_difference_as_percent_of_the_mean_size": 10.4, "mean_absolute_difference_in_changes_between_members_as_percent_of_their_mean_size": 0.0}, "rev-vdW-DF2 against r²SCAN+rVV10": {"on_each_member's_sign": {"agree": 2, "disagree": 0}, "on_each_pair's_order": {"agree": 1, "disagree": 0}, "mean_difference": 0.075, "mean_absolute_difference_as_percent_of_the_mean_size": 11.1, "mean_absolute_difference_in_changes_between_members_as_percent_of_their_mean_size": 13.0}, "CCSD(T) on a cluster against r²SCAN+rVV10": {"on_each_member's_sign": {"agree": 2, "disagree": 0}, "on_each_pair's_order": {"agree": 1, "disagree": 0}, "mean_difference": 0.08, "mean_absolute_difference_as_percent_of_the_mean_size": 11.9, "mean_absolute_difference_in_changes_between_members_as_percent_of_their_mean_size": 0.0}, "RPBE against r²SCAN+rVV10": {"on_each_member's_sign": {"agree": 2, "disagree": 0}, "on_each_pair's_order": {"agree": 1, "disagree": 0}, "mean_difference": 0.42, "mean_absolute_difference_as_percent_of_the_mean_size": 62.2, "mean_absolute_difference_in_changes_between_members_as_percent_of_their_mean_size": 60.9}, "ωB97M-V on a cluster against r²SCAN+rVV10": {"on_each_member's_sign": {"agree": 2, "disagree": 0}, "on_each_pair's_order": {"agree": 1, "disagree": 0}, "mean_difference": 0.07, "mean_absolute_difference_as_percent_of_the_mean_size": 10.4, "mean_absolute_difference_in_changes_between_members_as_percent_of_their_mean_size": 8.7}}}, {"quantity": "the reaction energy, in eV", "methods_and_checks": ["Plane-wave PAW DFT on slabs in VASP 6.6.1, with no zero-point terms. A learned potential proposed the structures, r²SCAN+rVV10 converged them, and any other method is a single point on those. Where 17 saddles from the same search were set against experiments, mostly for small molecules on silicon and metals, r²SCAN+rVV10's energy from the gas was off by 0.38 eV on average (70% of their mean size), and too low in 16. Against seven measured activation energies of eliminations from silanes, halodisilanes and germanes in the gas, r²SCAN+rVV10 with zero-point terms was off by 0.18 eV on average (8%), and missed our mark on the changes between like reactions (0.28 eV off, or about 100% of their mean size). On those molecules ωB97M-V (7%) and CCSD(T) (5%) met our marks. The highest step of one atom's removal didn't predict the measured activation energies of eight whole etches of Si and SiO₂, and missed our mark. Three of those, all by halogens or their atoms, had a stage for which no path to a stable product was found, and the other five were off by 0.8 eV on average (about 80%). These checks, and any counts of repeated searches, are from calculations in our DFT code, another code. The quickest 26 of 28 steps that were searched afresh in both codes had the same sort of outcome, though in one a search found only a part of the path. Their r²SCAN+rVV10 barriers and other energies differed by a mean 0.018 eV (under 2%), and by at most 0.05 eV but for two reaction energies (0.13 and 0.28 eV), whose searches probably found different products. The other 2 weren't compared. RPBE has no dispersion term, so can put a state that dispersion binds, as it does a large adsorbed molecule, far too high. The methods' agreement is therefore also counted without it. A value “on a cluster” is a hybrid's on the slab, corrected to the named method on a cluster that is cut from it, and so isn't independent of that hybrid's."], "members": [{"member": "HF", "note": "Its own record lists a doubt. The bond may stay as a dative one, so this is an addition across it. It's to the lowest product found. The path's own is +0.44 eV in r²SCAN+rVV10. ", "r²SCAN+rVV10": 0.32, "HSE06-D3(BJ)": 0.51, "rev-vdW-DF2": 0.41, "RPBE": 0.91}, {"member": "H₂O", "note": "Its own record lists a doubt. The bond may stay as a dative one, so this is an addition across it.", "r²SCAN+rVV10": 1.08, "CCSD(T) on a cluster": 1.18, "HSE06-D3(BJ)": 1.19, "rev-vdW-DF2": 1.11, "RPBE": 1.89, "ωB97M-V on a cluster": 1.16}], "agreement": {"margin": 0.03, "all methods but RPBE and CCSD(T) on a cluster and ωB97M-V on a cluster": {"on_each_member's_sign": {"agree": 2, "disagree": 0}, "on_each_pair's_order": {"agree": 1, "disagree": 0}}, "all methods": {"on_each_member's_sign": {"agree": 2, "disagree": 0}, "on_each_pair's_order": {"agree": 1, "disagree": 0}}, "HSE06-D3(BJ) against r²SCAN+rVV10": {"on_each_member's_sign": {"agree": 2, "disagree": 0}, "on_each_pair's_order": {"agree": 1, "disagree": 0}, "mean_difference": 0.15, "mean_absolute_difference_as_percent_of_the_mean_size": 21.4, "mean_absolute_difference_in_changes_between_members_as_percent_of_their_mean_size": 10.5}, "rev-vdW-DF2 against r²SCAN+rVV10": {"on_each_member's_sign": {"agree": 2, "disagree": 0}, "on_each_pair's_order": {"agree": 1, "disagree": 0}, "mean_difference": 0.06, "mean_absolute_difference_as_percent_of_the_mean_size": 8.6, "mean_absolute_difference_in_changes_between_members_as_percent_of_their_mean_size": 7.9}, "RPBE against r²SCAN+rVV10": {"on_each_member's_sign": {"agree": 2, "disagree": 0}, "on_each_pair's_order": {"agree": 1, "disagree": 0}, "mean_difference": 0.7, "mean_absolute_difference_as_percent_of_the_mean_size": 100.0, "mean_absolute_difference_in_changes_between_members_as_percent_of_their_mean_size": 28.9}}}]}